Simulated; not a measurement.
{"formula": "YPtSb", "space_group": "F-43m", "property": "Seebeck coefficient against doping and temperature", "of": {"carriers": "electrons"}, "method": {"name": "Boltzmann equation at a constant relaxation time, on r²SCAN's bands with spin–orbit coupling", "program": "The DFT code and BoltzTraP2 26.3.1", "known_error": "In our tests on 18 doped crystals with gaps under 1 eV in r²SCAN, it missed 76 measured coefficients by 24 μV/K in the median, and nine in ten by under 100."}, "notes": ["BoltzTraP2 interpolated the bands from 106 k-points that symmetry leaves distinct, and misses further points near the edges by about 2 meV.", "In an intermetallic compound of a transition metal, HSE06 can make the gap far too wide.", "Each mass is that of one parabolic band with as many electrons and the same conductivity or Seebeck coefficient. Those are of the electrons alone, and count the undoped crystal's own among them.", "While one sign of carrier conducts, the coefficient depends on how the relaxation time changes with energy, and not on its length. The second set of values has scattering in proportion to the density of states, which in doped crystals missed measurements by more, nearly always falling short, and sometimes had the wrong sign.", "Doping only moves the Fermi level in the static crystal's bands, which is crude at 10²¹ per cm³. Phonon drag and polarons are left out, and whether the crystal can be so doped or so heated isn't calculated.", "The remaining notes are on the crystal's structure and ground state.", "The ground state's two gaps alone don't show whether spin–orbit coupling has inverted the bands.", "With spin–orbit coupling a gap in r²SCAN is usually too narrow, unless the bands are inverted, so it needn't be nearer the real one than the gap without."], "caution": "Some of these results are doubtful; see the notes after them.", "values": {"net_doping_per_cm3": [1e+18, 1e+19, 1e+20, 1e+21], "seebeck_coefficient_microvolt_per_K": {"300 K": [-147, -113, -156, -73], "600 K": [-200, -310, -250, -131], "900 K": [23, -204, -316, -172]}, "seebeck_coefficient_with_scattering_by_density_of_states_microvolt_per_K": {"300 K": [-63, 16, 103, -38], "600 K": [-199, -80, 36, 12], "900 K": [-96, -126, -29, 31]}, "conductivity_over_relaxation_time_1e18_per_ohm_m_s": {"300 K": [0.35, 1.5, 5.3, 40], "600 K": [0.18, 0.79, 5.0, 41], "900 K": [0.88, 0.94, 4.7, 42]}, "undoped_seebeck_coefficient_microvolt_per_K": {"300 K": -227, "600 K": 25, "900 K": 50}, "undoped_seebeck_coefficient_with_scattering_by_density_of_states_microvolt_per_K": {"300 K": -410, "600 K": -210, "900 K": -88}, "undoped_conductivity_over_relaxation_time_1e18_per_ohm_m_s": {"300 K": 0.0052, "600 K": 0.15, "900 K": 0.89}, "undoped_carriers_of_each_sign_per_cm3": {"300 K": 8800000000000000.0, "600 K": 7.2e+17, "900 K": 6e+18}, "fermi_level_above_the_conduction_band_bottom_eV": {"300 K": [0.05, 0.15, 0.23, 0.37], "600 K": [-0.06, 0.05, 0.18, 0.35], "900 K": [-0.12, -0.06, 0.1, 0.33]}, "conductivity_mass_in_electron_masses": {"300 K": [0.081, 0.19, 0.54, 0.7], "600 K": [0.29, 0.36, 0.57, 0.68], "900 K": [0.53, 0.54, 0.61, 0.68]}, "seebeck_mass_in_electron_masses": {"300 K": [0.059, 0.19, 1.4, 2.5], "600 K": [0.38, 0.59, 1.6, 2.5], "900 K": [1.4, 1.4, 1.9, 2.5]}, "highest_power_factor_over_relaxation_time_1e10_W_per_m_K2_s": {"300 K": 22, "600 K": 71, "900 K": 120}, "doping_at_that_power_factor_per_cm3": {"300 K": 6e+20, "600 K": 1e+21, "900 K": 1e+21}, "seebeck_coefficient_at_that_power_factor_microvolt_per_K": {"300 K": -97, "600 K": -131, "900 K": -172}, "with_a_coefficient_of_at_least_100_microvolt_per_K": {"highest_power_factor_over_relaxation_time_1e10_W_per_m_K2_s": {"300 K": 22}, "doping_at_that_power_factor_per_cm3": {"300 K": 5e+20}, "seebeck_coefficient_at_that_power_factor_microvolt_per_K": {"300 K": -100}}, "gap_of_these_bands_eV": 0.25}, "structure": {"cell": {"a": 6.585}, "sites": [["Y", "4a", 0, 0, 0], ["Pt", "4c", 0.25, 0.25, 0.25], ["Sb", "4b", 0.5, 0.5, 0.5]], "relaxed_in": "r²SCAN", "starting_structure": "a measured one from the Crystallography Open Database"}, "ground_state": {"method": "r²SCAN", "program": "dft", "energy_above_hull_meV_per_atom": 0, "magnetic_order": "none"}, "notes_on_the_results": {"notes": ["The undoped crystal's own electrons and holes change the coefficient by 10 μV/K or more up to 10¹⁸ per cm³ at 600 K and up to 10¹⁹ at 900 K, and the second set's often at heavier doping and lower temperature too. Those values, of which some even have their sign reversed, hang on the gap, and on giving electrons and holes the same relaxation time. HSE06 gives these bands a gap of 0.58 eV.", "The bands have a gap of 0.25 eV, against a gap of 0.46 eV without spin–orbit coupling.", "Within 0.3 eV of their bottom, the conduction bands have minima at Γ (one valley) and at X (3 valleys, 0.24 eV higher). Valleys with a barrier of under 15 meV between them count as one.", "The undoped values hang on the gap, and the coefficient above all on the assumption that electrons and holes have the same relaxation time. At 600 and 900 K the two sets disagree even in its sign, so the bands alone don't settle it. At 300 K they hold only for a perfect crystal, since a real one's defects can outnumber so few carriers.", "The highest power factor is sought among the dopings of 10¹⁷ to 10²¹ per cm³ that give the coefficient the carriers' own sign, and leave the Fermi level within 0.5 eV of the gap. At 600 and 900 K it is still rising at one of those limits. At 300 K its coefficient is under 100 μV/K in size, so the carriers' own conduction of heat would leave a poor thermoelectric.", "The remaining notes are on the crystal's structure and ground state.", "Without spin–orbit coupling, a narrow gap in r²SCAN of a compound of Sb, Te, Hg or Tl can be too wide as well as too narrow."]}, "run_times": {"this_property": ["r²SCAN+SOC single point with band energies, 4 runs (3 atoms, 7×7×7 k-mesh): from 10 s (bands at 14 k-points) to 22 s (bands at 71 k-points) on 4 vCPUs (AMD EPYC), summing to 60 s.", "BoltzTraP2, band interpolation and Boltzmann transport (3 atoms, 12 bands, 106 irreducible k-points): 14 s on 4 vCPUs (Intel Xeon).", "BoltzTraP2, band interpolation and search for valleys (3 atoms, 12 bands, 106 irreducible k-points): 17 s on 4 vCPUs (Intel Xeon).", "Together these used 6.1 vCPU-minutes."]}}